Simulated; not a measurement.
{"formula": "TlAgOsCl6", "space_group": "C2", "property": "magnetic ground state among collinear orders", "method": {"name": "r²SCAN+rVV10", "program": "dft", "known_error": "On insulators without a U in our tests, it told rightly whether a magnet has a net moment or is an antiferromagnet in 124 of 135, missed measured ordered moments by 0.4 μB on average, and gave an order to 9 of 22 that really have none. Its competing phases and elements may have used any of our builds. Put on one zero, their energies agreed within 0.13 meV per atom in nine of ten, but about one magnetic run in fifty ended in another state."}, "notes": ["The moments are spins alone, and a site's is that within a sphere whose radius is about 0.4 of its atom's shortest bond. That holds only a third to three quarters of a 4d or 5d ion's spin.", "A label such as Cl2 counts that element's sites, in the structure's order.", "The values with spin–orbit coupling rest on a further run, with no atom moved and the spins started along c. All the others leave it out.", "The ground state's two gaps alone don't show whether spin–orbit coupling has inverted the bands.", "Without a U, the gap in r²SCAN+rVV10 of a compound with moments on an open d shell can be several times too narrow.", "With spin–orbit coupling a gap in r²SCAN+rVV10 is usually too narrow, unless the bands are inverted, so it needn't be nearer the real one than the gap without.", "The magnetic orders were compared without spin–orbit coupling, which is strong on Os, and can change which is lowest."], "caution": "Some of these results are doubtful; see the notes after them.", "structure": {"cell": {"a": 7.233, "b": 10.611, "c": 6.325, "beta": 94.45}, "sites": [["Tl", "2a", 0, 0, 0], ["Ag", "2b", 0, 0.7226, 0.5], ["Os", "2b", 0, 0.3452, 0.5], ["Cl", "4c", 0.1433, 0.5049, 0.7047], ["Cl", "4c", 0.1686, 0.196, 0.7053], ["Cl", "4c", 0.2369, 0.3372, 0.2661]], "relaxed_in": "r²SCAN+rVV10", "starting_structure": "a calculated one from the Alexandria database"}, "values": {"magnetic_order": "antiferromagnetic", "kind_of_order_is_decided_in_this_method": true, "net_moment_μB_per_formula_unit": 0.0, "site_moments_μB": {"Os": [1.12, -1.12], "Cl2": [0.05, -0.05], "Cl1": [0.05, -0.05]}, "with_spin_orbit": {"sizes_of_spin_moments_μB": {"Os": 1.04}}, "without_it_on_the_same_k_points": {"sizes_of_spin_moments_μB": {"Os": 1.12}}, "list_of_orders_from_another_structure_or_filling": [{"order": "spins opposed in all of the Os–Os pairs at 6.34 Å and none at 6.73 Å", "energy_meV_per_magnetic_atom": -5.2}, {"order": "an order that has the ground state's share of opposed spins among its nearest pairs (spins opposed in all of the Os–Os pairs at 6.34 Å and 2/3 at 6.73 Å)", "energy_meV_per_magnetic_atom": -1.5}, {"order": "spins opposed in none of the Os–Os pairs at 6.34 Å and 2/3 at 6.73 Å", "energy_meV_per_magnetic_atom": -0.6}, {"order": "parallel spins", "energy_meV_per_magnetic_atom": 0}]}, "ground_state": {"method": "r²SCAN+rVV10", "program": "dft", "energy_above_hull_meV_per_atom": 69}, "notes_on_the_results": {"notes": ["By their coarse meshes of k-points, the list's energies can be several meV off.", "The runs in the list of orders may have had another structure, spin state or filling of the orbitals than the ground state, so their energies needn't measure the coupling of its spins.", "The crystal's relaxation began in space group P312 with 9 atoms in the primitive cell, and didn't keep that symmetry.", "Spins are opposed in all of the Os–Os pairs at 6.33 Å and in all at 6.42 Å. With its spins parallel, the net moment is 2.00 μB per formula unit, which counts the spin outside the spheres too.", "This is the lowest state found from eight collinear starts and from another calculation's result. The list's distances and energies, per Os, are from rougher runs with fewer k-points, on the structure to which parallel spins first relaxed. With the two compared states relaxed and with the full k-points, this state lies 18.2 meV per Os below parallel spins. The two may differ in their structure, moments or orbitals as well as their order, so that needn't be a coupling of the spins, and the lead may be smaller. The order that is lowest in the list has no final run to set against this one, so the pattern of the opposed spins is in doubt. The list leaves out the state without moments, which lies at +409. In the list, the state at 0 is a metal.", "Parallel spins end 29 meV per Os lower from a later start than from an earlier one, which may come from another structure, other moments or another filling of the orbitals.", "The search for the ground state also went on from the structure and moments of another calculation of this crystal, which had ended lower than its usual starts, and whose times aren't counted here."]}}